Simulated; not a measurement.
{"formula": "HoScO3", "space_group": "Pnma", "property": "Bader charges", "method": {"name": "r²SCAN, with Bader's analysis of the density", "program": "our DFT code", "known_error": "In our tests on ten compounds of lanthanides with 4f in the core, our DFT code's charge on the lanthanide was 0.03 to 0.08 e higher than VASP's, and no other element's differed by more."}, "notes": ["A Bader charge is not an oxidation state: in a salt it's usually smaller, and in an alloy it also counts how the atoms share the space.", "Our own script averages the atoms' charges, and gives any maximum of the density on a bond between two like atoms of a non-metal or metalloid to those atoms.", "The remaining notes are on the crystal's structure and ground state.", "Ho is calculated as trivalent, with its 4f electrons held in the core, so their moment and levels are left out. Its PAW file is pslibrary's, regenerated with an added f projector that was set by agreement with VASP.", "The gap in r²SCAN is usually too narrow, but the 4f levels that are left out, above all Pr's and Tb's, can really lie inside a wide gap, and make the real one narrower still."], "caution": "The crystal's structure or ground state is in some doubt; see the notes after the results.", "values": {"mean_charges_e": {"Ho": 2.17, "Sc": 2.08, "O": -1.42}, "mean_basin_volumes_Å3": {"Ho": 13.1, "Sc": 8.1, "O": 13.1}}, "structure": {"cell": {"a": 5.691, "b": 7.894, "c": 5.388}, "sites": [["Ho", "4c", 0.064, 0.25, 0.4789], ["Sc", "4a", 0, 0, 0], ["O", "4c", 0.4416, 0.25, 0.6327], ["O", "8d", 0.1933, 0.5694, 0.6903]], "relaxed_in": "r²SCAN", "starting_structure": "a measured one from the Crystallography Open Database"}, "ground_state": {"method": "r²SCAN", "program": "our DFT code", "energy_above_hull_meV_per_atom": 21, "magnetic_order_without_4f_moments": "none"}, "notes_on_the_results": {"notes": ["The remaining notes are on the crystal's structure and ground state.", "Only estimates put some other structures of this formula higher, so one may still be lower. They rest on stored DFT results in VASP's r²SCAN, shifted by a fit to the scale of our DFT code's r²SCAN. Only the shift depends on structures that a learned potential relaxed."]}, "run_times": {"this_property": ["Our DFT code, r²SCAN single point with Bader charges (20 atoms, 180 k-points): 39 s on 4 vCPUs (AMD EPYC)."]}}